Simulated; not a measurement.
{"formula": "C20H24Cl4N2O4Pd", "space_group": "P-1", "property": "electric field gradients and quadrupole couplings", "method": {"name": "r²SCAN+rVV10", "program": "dft", "known_error": "In our tests on 74 crystals, 83 quadrupole couplings of various elements lay typically 10% from the measured ones, and within 25% four times in five, though small ones can be far off."}, "notes": ["The gradients are for atoms at rest. Vzz is the tensor's principal value of largest size. A coupling is the size of eQVzz/h, for the isotope's tabulated quadrupole moment Q (Stone, IAEA, INDC(NDS)-0833, 2021). A site's number counts its element's sites in the structure's order.", "Our tests had no ²H, and no ¹⁴N in a molecule. Where water or a CH₃, NH₃ or NH₄ group turns, a measured coupling is an average, and can be far smaller.", "The remaining notes are on the crystal's structure and ground state.", "In a crystal of molecules, the gap in r²SCAN+rVV10 was typically 35 to 45% narrower than by G₀W₀ in our tests."], "caution": "Some of these results are doubtful; see the notes after them.", "structure": {"cell": {"a": 6.838, "b": 8.02, "c": 10.035, "alpha": 88.25, "beta": 89.46, "gamma": 92.13}, "sites": [["N", "2i", 0.3045, 0.3638, 0.6201], ["H", "2i", 0.1482, 0.3618, 0.8921], ["H", "2i", 0.148, 0.8013, 0.5142], ["H", "2i", 0.1808, 0.7203, 0.7531], ["H", "2i", 0.1607, 0.7169, 0.2735], ["H", "2i", 0.2233, 0.4992, 0.1126], ["H", "2i", 0.3225, 0.5281, 0.9145], ["H", "2i", 0.3564, 0.2491, 0.6484], ["H", "2i", 0.325, 0.2186, 0.1873], ["H", "2i", 0.3994, 0.3266, 0.8697], ["H", "2i", 0.3612, 0.0177, 0.7736], ["H", "2i", 0.4202, 0.0535, 0.3736], ["H", "2i", 0.4328, 0.916, 0.1838], ["Pd", "1a", 0, 0, 0], ["C", "2i", 0.1906, 0.6764, 0.5438], ["C", "2i", 0.2096, 0.6327, 0.6759], ["C", "2i", 0.2058, 0.5947, 0.307], ["C", "2i", 0.2258, 0.5597, 0.4443], ["C", "2i", 0.2684, 0.4723, 0.7142], ["C", "2i", 0.2879, 0.419, 0.856], ["C", "2i", 0.2408, 0.4719, 0.2179], ["C", "2i", 0.2834, 0.399, 0.4867], ["C", "2i", 0.2986, 0.313, 0.2597], ["C", "2i", 0.3209, 0.2744, 0.3941], ["O", "2i", 0.3765, 0.1282, 0.4451], ["O", "2i", 0.485, 0.0658, 0.7381], ["Cl", "2i", 0.0264, 0.0217, 0.7696], ["Cl", "2i", 0.2788, 0.845, 1.0039]], "relaxed_in": "r²SCAN+rVV10", "starting_structure": "a measured one from the Crystallography Open Database"}, "values": {"sites": {"N": {"Vzz_1e21_V_per_m2": 2.57, "asymmetry": 0.97, "isotope": "14N", "quadrupole_coupling_size_MHz": 1.27, "highest_NQR_line_MHz": 1.26}, "H1": {"Vzz_1e21_V_per_m2": 2.68, "asymmetry": 0.04, "isotope": "2H", "quadrupole_coupling_size_MHz": 0.185, "highest_NQR_line_MHz": 0.141}, "H2": {"Vzz_1e21_V_per_m2": 2.77, "asymmetry": 0.04, "isotope": "2H", "quadrupole_coupling_size_MHz": 0.192, "highest_NQR_line_MHz": 0.145}, "H3": {"Vzz_1e21_V_per_m2": 2.75, "asymmetry": 0.06, "isotope": "2H", "quadrupole_coupling_size_MHz": 0.19, "highest_NQR_line_MHz": 0.146}, "H4": {"Vzz_1e21_V_per_m2": 2.75, "asymmetry": 0.07, "isotope": "2H", "quadrupole_coupling_size_MHz": 0.19, "highest_NQR_line_MHz": 0.146}, "H5": {"Vzz_1e21_V_per_m2": 2.91, "asymmetry": 0.05, "isotope": "2H", "quadrupole_coupling_size_MHz": 0.201, "highest_NQR_line_MHz": 0.153}, "H6": {"Vzz_1e21_V_per_m2": 2.74, "asymmetry": 0.05, "isotope": "2H", "quadrupole_coupling_size_MHz": 0.189, "highest_NQR_line_MHz": 0.145}, "H7": {"Vzz_1e21_V_per_m2": 2.76, "asymmetry": 0.16, "isotope": "2H", "quadrupole_coupling_size_MHz": 0.191, "highest_NQR_line_MHz": 0.151}, "H8": {"Vzz_1e21_V_per_m2": 2.85, "asymmetry": 0.09, "isotope": "2H", "quadrupole_coupling_size_MHz": 0.197, "highest_NQR_line_MHz": 0.152}, "H9": {"Vzz_1e21_V_per_m2": 2.77, "asymmetry": 0.05, "isotope": "2H", "quadrupole_coupling_size_MHz": 0.192, "highest_NQR_line_MHz": 0.146}, "H10": {"Vzz_1e21_V_per_m2": 3.72, "asymmetry": 0.1, "isotope": "2H", "quadrupole_coupling_size_MHz": 0.257, "highest_NQR_line_MHz": 0.199}, "H11": {"Vzz_1e21_V_per_m2": 2.66, "asymmetry": 0.15, "isotope": "2H", "quadrupole_coupling_size_MHz": 0.184, "highest_NQR_line_MHz": 0.145}, "H12": {"Vzz_1e21_V_per_m2": 3.55, "asymmetry": 0.1, "isotope": "2H", "quadrupole_coupling_size_MHz": 0.245, "highest_NQR_line_MHz": 0.19}, "Pd": {"Vzz_1e21_V_per_m2": null}, "C1": {"Vzz_1e21_V_per_m2": 4.21, "asymmetry": 0.16}, "C2": {"Vzz_1e21_V_per_m2": 2.75, "asymmetry": 0.44}, "C3": {"Vzz_1e21_V_per_m2": 2.55, "asymmetry": 0.39}, "C4": {"Vzz_1e21_V_per_m2": 2.59, "asymmetry": 0.4}, "C5": {"Vzz_1e21_V_per_m2": 3.53, "asymmetry": 0.94}, "C6": {"Vzz_1e21_V_per_m2": 1.25, "asymmetry": 0.44}, "C7": {"Vzz_1e21_V_per_m2": 3.18, "asymmetry": 0.17}, "C8": {"Vzz_1e21_V_per_m2": -2.53, "asymmetry": 0.12}, "C9": {"Vzz_1e21_V_per_m2": 2.31, "asymmetry": 0.2}, "C10": {"Vzz_1e21_V_per_m2": -2.94, "asymmetry": 0.08}, "O1": {"Vzz_1e21_V_per_m2": 14.6, "asymmetry": 0.52, "isotope": "17O", "quadrupole_coupling_size_MHz": 9.06, "highest_NQR_line_MHz": 2.59}, "O2": {"Vzz_1e21_V_per_m2": -13.0, "asymmetry": 0.85, "isotope": "17O", "quadrupole_coupling_size_MHz": 8.02, "highest_NQR_line_MHz": 2.17}, "Cl1": {"Vzz_1e21_V_per_m2": 18.2, "asymmetry": 0.12, "Vzz_axis": "towards a neighbouring Pd", "isotope": "35Cl", "quadrupole_coupling_size_MHz": 35.9, "highest_NQR_line_MHz": 18.0}, "Cl2": {"Vzz_1e21_V_per_m2": 17.4, "asymmetry": 0.18, "Vzz_axis": "towards a neighbouring Pd", "isotope": "35Cl", "quadrupole_coupling_size_MHz": 34.3, "highest_NQR_line_MHz": 17.3}}}, "ground_state": {"method": "r²SCAN+rVV10", "program": "dft", "energy_above_hull_meV_per_atom": 141, "magnetic_order": "none"}, "notes_on_the_results": {"notes": ["In 10²¹ V/m², Vzz comes out as −18.4 (asymmetry 0.02) at Pd. That isn't given as a value, since it's what is left of large parts that cancel, on which our codes have disagreed.", "By Löwdin's projections, Cl1's p orbital along the axis of Vzz holds 1.65 electrons, and the two across it 1.94 each on average; Cl2's p orbital along the axis of Vzz holds 1.65 electrons, and the two across it 1.94 each on average. These counts move charge from anions to cations, so they compare only between sites with like neighbours, and to about 0.03 electron. In our tests such counts followed large changes of a gradient, but not always those of about 10%.", "Where the asymmetry is near 1, Vzz's sign and axis say little.", "The remaining notes are on the crystal's structure and ground state.", "Its volume ends 6% smaller than in the measured structure from which it began. The calculation leaves out thermal and zero-point expansion."]}, "run_times": {"this_property": ["r²SCAN+rVV10 single point with electric field gradients (55 atoms, 72 k-points): 27 s on 16 vCPUs (AMD EPYC).", "r²SCAN+rVV10 single point (55 atoms, 72 k-points): 39 s on 16 vCPUs (AMD EPYC).", "Together these used 18 vCPU-minutes."]}}